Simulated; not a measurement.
{"formula": "TiRh3", "space_group": "Pm-3m", "property": "surface energy and work function", "of": {"face": "(1 1 0)", "terminations": ["TiRh, with 2 Rh at 1.35 Å beneath it as cut", "2 Rh, with TiRh at 1.35 Å beneath it as cut"]}, "method": {"name": "r²SCAN on a slab", "program": "dft", "known_error": "In our r²SCAN tests, work functions were 0.2 eV too low on average and up to 0.7 (37 faces of 16 crystals), and five elements' mean surface energies within 21% of measurement; compounds' are untested."}, "notes": ["The surface stress is rough: in our test on one face of a metal, it went from 0.8 to 1.9 N/m with the mesh and the thickness.", "The cut breaks 29.1 Rh–Rh (2.70 Å) and 29.1 Ti–Rh (2.70 Å) bonds per nm², for the two new faces together.", "The slab's two sides differ, so its energy and stress are their means, and any pair of numbers is in the order of the terminations.", "The slab is bare and stoichiometric. A learned potential (PET-OMat) chose its cut and starting positions, from which r²SCAN relaxed it, with its middle held. A reconstruction may have been missed, and no other thickness was tried."], "caution": "The crystal's structure or ground state is in some doubt; see the notes after the results.", "values": {"mean_surface_energy_J_per_m2": 2.53, "work_function_eV": [4.16, 4.38], "mean_tensile_surface_stress_averaged_over_directions_N_per_m": 1.8, "outer_atoms_move_out_from_slab_middle_A": [{"Ti": -0.24, "Rh": -0.1}, {"Rh": -0.11}]}, "structure": {"cell": {"a": 3.821}, "sites": [["Ti", "1a", 0, 0, 0], ["Rh", "3c", 0, 0.5, 0.5]], "relaxed_in": "r²SCAN", "starting_structure": "a measured one from the Crystallography Open Database", "slab": {"atoms": 24, "thickness_A": 16.2, "surface_cell": {"a": 3.82, "b": 5.4, "gamma": 90.0}}}, "ground_state": {"method": "r²SCAN", "program": "dft", "energy_above_hull_meV_per_atom": 0, "magnetic_order": "none"}, "notes_on_the_results": {"notes": ["Another cut of this face gives 2.56 J/m².", "The remaining notes are on the crystal's structure and ground state.", "Learned potentials relaxed some other structures of this formula and put them higher, and DFT didn't calculate them, so one may still be lower."]}, "run_times": {"this_property": ["The learned potential PET-OMat, screening and relaxations of candidate slabs, 3 runs (at most 112 atoms): from 24 s (1 face) to 79 s (8 faces) on 16 vCPUs, summing to 2.1 min.", "r²SCAN relaxation in a fixed cell, 4 runs (cell with vacuum): from 37 s (28 atoms, 49 k-points, 3 steps) to 4.1 min (48 atoms, 35 k-points, 4 steps) on 16 vCPUs (AMD EPYC), summing to 7.5 min.", "r²SCAN single point, 3 runs (cell with vacuum): from 20 s (28 atoms, 100 k-points) to 2.4 min (48 atoms, 80 k-points) on 16 vCPUs (AMD EPYC), summing to 3.8 min.", "r²SCAN single point, 5 runs: from 7 s (4 atoms, 3,000 k-points) to 59 s (8 atoms, 1,920 k-points) on 4 vCPUs (AMD EPYC), summing to 2.2 min.", "Together these used 3.7 vCPU-hours.", "These runs were for 4 cuts of its faces together."]}}